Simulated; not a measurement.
{"property": "how strain changes a hop's barrier", "host": "α-Al2O3", "formula": "Al2O3", "defect": "an interstitial N", "symbol": "N_i", "method": "Plane-wave PAW DFT, in a supercell of 190 sites with one k-point away from Γ, Gaussian smearing of 0.01 eV and no symmetry, at 0 K and without vibrations, dispersion or spin–orbit coupling. The starts are the lowest form and the highest saddle of the lowest path for long-range travel that a search with elastic bands had found in r²SCAN, without strain and with an older build. r²SCAN relaxed the atoms to 0.005 eV/Å without strain, and to 0.01 at each strain of the series. The saddle, to twice those forces, came from a minimum-mode search that tested its curvature and order once but not its ends, and was mostly followed by relaxations across that mode and our own Newton steps along it. HSE06 and PBEsol each moved the atoms again, without strain. Each method has its own lattice and elastic constants, and its cutoff's middle is 570 eV in r²SCAN, 510 eV in HSE06 and 510 eV in PBEsol. Each relaxed cell was searched for lower electronic states. A strained one starts from the unstrained structure and magnetic order, so another form may come lower under strain. Dipoles come from the stress less the perfect supercell's, averaged over the defect's own symmetry. Charged formation energies have Kumagai and Oba's correction, with r²SCAN's static permittivity and its slope in the strain. Their dipoles take the band edge's own slope, in place of the program's estimated offset. A barrier is a plain difference of energies.", "known_error": "This kind missed its check against measurements. The main methods missed five measured migration volumes, all small, by 93% of their mean size on average. Only one was in a host with a gap, germanium, where r²SCAN has the right sign but over twice the size. No saddle's anisotropy was checked. A migration volume can depend on the supercell's size, mostly in oxides and Ge. In r²SCAN a larger supercell changed 13 of 77 migration volumes by over 10% and 0.5 Å³, with a median of 19% among those. Ten of them were among the 32 in oxides, and two among the five in Ge.", "definitions": "Strain and stress are positive in tension. The conventional cell's a lies along x and its b in the plane of x and y, and tensors are listed as xx, yy, zz, yz, xz and xy. The elastic dipole is minus the formation energy's slope in the strain, with the atoms' chemical potentials fixed. The relaxation volume is that energy's slope in the pressure, where 1 Å³ is 6.24 meV/GPa. It's the crystal's change of volume at a fixed number of sites. An atom's listed neighbours are only its nearest, and may leave out bonds that are over about a tenth longer. A charged defect's values depend on where its electrons go, and have the Fermi level tied to the valence band's top unless they name the conduction band. Where a strain splits either edge, dipoles and slopes take its mean. The barrier is the saddle's energy over the lowest form's, which needn't lie beside it, and leaves out the defect's formation. The migration dipole is the saddle's less the mean over the lowest form's orientations, and a positive migration volume means that pressure raises the barrier. Under biaxial strain the crystal is a film on the named plane with a free face, and under uniaxial stress a bar along the named direction with free sides, both by linear elasticity. Slopes are for the printed orientation under each equivalent plane or direction. The series takes at each sign the one that lowers the energy most, as if the defect could turn, and does so for the form and the saddle separately, so it gives the easiest copy of this hop, which needn't be enough for long-range travel. The barrier's slopes hold only while a strain splits the lowest form's orientations by less than kT.", "notes": ["In the search its energy depended noticeably on the supercell's size.", "This charge needn't be the stable one at a given Fermi level.", "The series changes the barrier by more than the margin at which the search met another saddle on this path and another form. No such rival was strained, so at the larger strains this needn't be the barrier to travel.", "At a biaxial strain of -2% in r²SCAN, the saddle may have changed its form, as an atom moved 0.33 Å.", "At a biaxial strain of -1% in r²SCAN, the saddle may have changed its form, as an atom moved 0.27 Å and its energy is 21 meV lower than the stresses account for."], "host_crystal": {"space_group": "R-3c", "a_b_c_Å": {"r²SCAN": [4.759, 4.759, 12.996], "HSE06": [4.753, 4.753, 12.98], "PBEsol": [4.774, 4.774, 13.014]}, "volume_per_atom_Å3": {"r²SCAN": 8.5, "HSE06": 8.46, "PBEsol": 8.56}, "bulk_modulus_GPa": {"r²SCAN": 255, "HSE06": 258, "PBEsol": 242}, "elastic_constants_in_r²SCAN_GPa": {"C11": 499, "C12": 162, "C13": 119, "C14": 22, "C24": -22, "C33": 503, "C44": 150, "C56": 22, "C66": 168}, "band_gap_eV": {"r²SCAN": 7.15, "HSE06": 8.17, "PBEsol": 6.04}, "gap_under_pressure_meV_per_GPa": {"r²SCAN": 49.6, "HSE06": 51.3, "PBEsol": 49.4}}, "lowest_form": {"charge": 3, "net_spin_μB": 0, "structure_in_r²SCAN": {"point_group_within_0.1_Å": "3", "in_words": "One N lies between the sites, with 3 O at 1.42 Å and 1 Al at 1.97 Å. One Al lies between the sites, with 3 O at 1.76 Å and 1 N at 1.97 Å. One Al lies between the sites, with 3 O at 1.79 Å, 3 O at 2.08 Å and 1 Al at 2.52 Å. A site of Al, which in the perfect crystal has 6 neighbours at a mean 1.91 Å, is empty, with 6 O at 1.91 to 1.97 Å from its middle. A site of Al, which in the perfect crystal has 6 neighbours at a mean 1.91 Å, is empty, with 6 O at 1.85 to 1.92 Å from its middle.", "nearest_atoms_Å": ["Al 0.00 0.00 -2.40", "N 0.00 0.00 -0.42", "Al 0.00 0.00 2.82", "O -0.61 -1.19 0.05", "O 1.33 0.06 0.05", "O -0.72 1.12 0.05", "O 0.95 1.47 -2.23", "O -1.75 0.09 -2.23", "O 0.79 -1.56 -2.23", "O 0.92 -1.42 2.24", "O -1.69 -0.09 2.24", "O 0.77 1.51 2.24", "O 1.52 0.07 4.24", "O -0.70 -1.36 4.24", "O -0.82 1.28 4.24", "Al 0.00 0.00 5.33"]}, "Bader_charges_and_volumes_in_r²SCAN": "N +0.31 e and 5.8 Å³; Al +2.58 e and 3.3 Å³; Al +2.59 e and 3.2 Å³; the perfect host's Al +2.60 e and 3.1 Å³; the perfect host's O -1.73 e and 12.1 Å³", "elastic_dipole_eV": {"r²SCAN": [2.6, 2.6, 47.4, 0.0, 0.0, 0.0], "HSE06": [1.9, 1.9, 46.9, 0.0, 0.0, 0.0], "PBEsol": [2.5, 2.5, 45.6, 0.0, 0.0, 0.0]}, "relaxation_volume_Å3": {"r²SCAN": 11.6, "HSE06": 11.2, "PBEsol": 11.9}, "relaxation_volume_with_the_Fermi_level_at_the_conduction_band_Å3": {"r²SCAN": 35.5, "HSE06": 35.8, "PBEsol": 35.6}}, "saddle": {"charge": 3, "net_spin_μB": 0, "structure_in_r²SCAN": {"point_group_within_0.1_Å": "1", "in_words": "One N lies between the sites, with 1 O at 1.25 Å and 1 O at 1.49 Å. One Al lies between the sites, with 6 O at 1.78 to 2.08 Å and 1 Al at 2.51 Å. A site of Al, which in the perfect crystal has 6 neighbours at a mean 1.91 Å, is empty, with 1 O at 1.61 Å and 5 O at 1.82 to 2.15 Å from its middle. The host's other largest moves are O by 0.46 Å, O by 0.38 Å, O by 0.36 Å and O by 0.31 Å.", "nearest_atoms_Å": ["Al 0.12 -0.52 -1.31", "N -0.15 0.97 1.09", "O 0.98 0.54 1.42", "O -0.52 0.96 -0.35", "O -1.31 -0.16 1.57", "O -0.72 -1.94 -0.62", "O 1.80 -0.36 -0.72", "O 0.83 -1.72 -2.67", "O -1.42 -0.42 -2.53", "O 0.74 0.93 -2.66", "O 0.76 -1.79 1.74", "Al 0.02 -0.43 -3.81"]}, "Bader_charges_and_volumes_in_r²SCAN": "N +0.32 e and 6.2 Å³; Al +2.59 e and 3.1 Å³", "elastic_dipole_eV": {"r²SCAN": [23.8, 14.3, 40.6, -0.1, -6.4, -6.4], "HSE06": [24.3, 12.6, 40.2, 0.6, -7.1, -6.7], "PBEsol": [19.2, 13.6, 42.6, -1.4, -6.0, -4.6]}, "relaxation_volume_Å3": {"r²SCAN": 16.7, "HSE06": 16.3, "PBEsol": 17.1}, "relaxation_volume_with_the_Fermi_level_at_the_conduction_band_Å3": {"r²SCAN": 40.6, "HSE06": 40.9, "PBEsol": 40.8}}, "hop": {"largest_moves_between_its_ends": "N by (0.3, 2.2, -0.6) Å", "barrier_eV": {"r²SCAN": 2.94, "HSE06": 3.23, "PBEsol": 2.79}, "migration_dipole_eV": {"r²SCAN": [21.0, 11.5, -6.9, -0.1, -6.4, -6.4], "HSE06": [22.3, 10.5, -6.9, 0.6, -7.1, -6.7], "PBEsol": [16.6, 10.9, -3.1, -1.4, -6.0, -4.6]}, "migration_volume_Å3": {"r²SCAN": 5.0, "HSE06": 5.0, "PBEsol": 5.1}, "slopes_of_the_barrier": {"meV_per_%_of_biaxial_strain": {"(0 0 1)": {"r²SCAN": -358, "HSE06": -361, "PBEsol": -291}}, "meV_per_%_of_strain_under_uniaxial_stress": {"[1 0 0]": {"r²SCAN": -188, "HSE06": -202, "PBEsol": -141}, "[0 1 0]": {"r²SCAN": -157, "HSE06": -153, "PBEsol": -126}, "[1 1 0]": {"r²SCAN": -34, "HSE06": -25, "PBEsol": -40}}}, "classical_rates_with_an_assumed_prefactor_of_1e13_per_s": {"at_400_°C": {"log10_of_hops_per_s": {"r²SCAN": -9.0, "HSE06": -11.2, "PBEsol": -7.9}, "factor_at_1_GPa_of_pressure": {"r²SCAN": 0.58, "HSE06": 0.58, "PBEsol": 0.58}, "range_of_the_methods_in_decades": 3.3}, "at_1000_°C": {"log10_of_hops_per_s": {"r²SCAN": 1.4, "HSE06": 0.2, "PBEsol": 1.9}, "factor_at_1_GPa_of_pressure": {"r²SCAN": 0.75, "HSE06": 0.75, "PBEsol": 0.75}, "range_of_the_methods_in_decades": 1.7}}}, "agreement_of_the_methods": "Each of the defect's volumes and slopes has 3 methods. Of the 9 that aren't close to zero, they agree on every sign, and their range is a median 6% of the largest size.", "series_in_r²SCAN": {"hydrostatic_pressure": {"volume_change_%": [-1.5, 0.0, 1.5], "pressure_GPa": [3.96, 0.0, -3.71], "lowest_form": {"mean_distance_from_N_to_its_3_nearest_O_Å": [1.414, 1.417, 1.42]}, "saddle": {"mean_distance_from_N_to_its_1_nearest_O_Å": [1.253, 1.252, 1.252]}, "barrier_eV": [3.064, 2.943, 2.823]}, "biaxial_strain_on_(0 0 1)": {"strain_%": [-2.0, -1.0, 0.0, 1.0, 2.0], "stress_GPa": [-12.97, -6.27, 0.0, 5.85, 11.31], "volume_change_per_unit_strain": 1.53, "lowest_form": {"mean_distance_from_N_to_its_3_nearest_O_Å": [1.405, 1.411, 1.417, 1.422, 1.428]}, "saddle": {"mean_distance_from_N_to_its_1_nearest_O_Å": [1.17, 1.175, 1.252, 1.259, 1.262]}, "barrier_eV": [3.536, 3.248, 2.943, 2.579, 2.205]}, "uniaxial_stress_along_[1 0 0]_unless_another_is_named": {"strain_%": [-1.0, 0.0, 1.0], "stress_GPa": [-4.31, 0.0, 4.23], "volume_change_per_unit_strain": 0.54, "lowest_form": {"mean_distance_from_N_to_its_3_nearest_O_Å": [1.415, 1.417, 1.419]}, "saddle": {"direction": ["[1 1 0]", null, "[1 0 0]"], "mean_distance_from_N_to_its_1_nearest_O_Å": [1.262, 1.252, 1.264]}, "barrier_eV": [2.972, 2.943, 2.755]}}, "run_times": ["r²SCAN relaxation and search for lower states of the perfect supercell, in the DFT code (190 atoms): 118 s on 8 vCPUs (AMD EPYC).", "r²SCAN relaxation and search for lower states, in the DFT code (191 atoms): 164 s on 8 vCPUs (Intel Xeon).", "r²SCAN relaxations and searches for lower states under strain of the perfect supercell, in the DFT code, 4 runs (190 atoms): 191 to 291 s each on 8 vCPUs (AMD EPYC).", "r²SCAN relaxations and searches for lower states under strain, in the DFT code (191 atoms): 1,284 s on 8 vCPUs (Intel Xeon).", "r²SCAN saddle search and search for lower states, in the DFT code (191 atoms): 1,117 s on 8 vCPUs (Intel Xeon).", "r²SCAN saddle searches and searches for lower states under strain, in the DFT code (191 atoms): 2,199 s on 8 vCPUs (Intel Xeon).", "HSE06 relaxation and search for lower states of the perfect supercell, in the DFT code (190 atoms): 35 s on one H200.", "HSE06 relaxation and search for lower states, in the DFT code (191 atoms): 33 s on one H100.", "HSE06 saddle search and search for lower states, in the DFT code (191 atoms): 87 s on one H100.", "PBEsol relaxation and search for lower states of the perfect supercell, in the DFT code (190 atoms): 55 s on 8 vCPUs (AMD EPYC).", "PBEsol relaxation and search for lower states, in the DFT code (191 atoms): 204 s on 8 vCPUs (Intel Xeon).", "PBEsol saddle search and search for lower states, in the DFT code (191 atoms): 135 s on 8 vCPUs (Intel Xeon)."]}